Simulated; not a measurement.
{"formula": "K3GdCl6", "space_group": "P2_1/c", "property": "refractive index and optical absorption", "method": {"name": "r²SCAN+rVV10 by independent particles, moved to HSE06's gap, without excitons, local fields, phonons or spin–orbit coupling", "program": "dft", "known_error": "We have no test on magnets, and in our tests on 54 other crystals with direct gaps over 1.2 eV, it missed the refractive index measured below the gap by 3% on average."}, "notes": ["In a magnet one shift for all transitions is crude, and those within an ion's own shell, which colour many such crystals, are missing. r²SCAN+rVV10 misplaces the f levels of Gd, so the transitions from or to them are unreliable.", "The onsets rest on HSE06's gap, which is too narrow in such halides, and leave out excitons, which lower a real edge and so take back part of that error. In our tests on five, that gap lay from 1.5 eV under the measured edge of absorption to 0.3 above it.", "Coordinates of k are in the reciprocal axes of the conventional cell.", "The remaining notes are on the crystal's structure and ground state.", "The gap of a halide in r²SCAN+rVV10 is typically 25 to 35% too narrow, by our tests.", "r²SCAN+rVV10 can choose the wrong magnetic order, or give one to a crystal that really has none."], "caution": "The crystal's structure or ground state is in some doubt; see the notes after the results.", "values": {"refractive_index_at_long_wavelengths": 1.58, "electronic_permittivity": 2.49, "refractive_index_at_589_nm": 1.59, "birefringence_at_long_wavelengths": 0.005, "birefringence_at_589_nm": 0.005, "abbe_number": 57, "onset_of_direct_absorption_at_1_per_μm_eV": 6.66, "onset_above_band_gap_eV": 0.05, "onset_of_direct_absorption_at_10_per_μm_eV": 7.9, "direct_absorption_at_589_nm_per_μm": 0, "efficiency_of_an_ideal_solar_cell_0.5_μm_thick_by_direct_absorption_percent": 0.0}, "structure": {"cell": {"a": 7.268, "b": 7.93, "c": 12.537, "beta": 123.03}, "sites": [["K", "2a", 0, 0, 0], ["K", "4e", 0.2098, 0.084, 0.7435], ["Gd", "2d", 0.5, 0, 0.5], ["Cl", "4e", 0.1439, 0.1736, 0.4433], ["Cl", "4e", 0.2614, 0.716, 0.4233], ["Cl", "4e", 0.4032, 0.0587, 0.2655]], "relaxed_in": "r²SCAN+rVV10", "starting_structure": "a calculated one from the Open Quantum Materials Database"}, "ground_state": {"method": "r²SCAN+rVV10", "program": "dft", "energy_above_hull_meV_per_atom": 28, "magnetic_order": "ferromagnetic", "kind_of_order_is_decided_in_this_method": false}, "notes_on_the_results": {"notes": ["Every transition is moved up by 2.10 eV, which makes the least direct gap 6.61 eV, as in HSE06. That is also its band gap.", "The transition across r²SCAN+rVV10's least direct gap, at the zone-boundary point k = (0.5, 0, 0), is forbidden or nearly so: its Kane energy 2|p|²/m is under 0.01 eV. The first transition at that point whose mean Kane energy is 1 eV or more lies 1.39 eV higher.", "The polarisations' onsets lie close together: their spread, from where one reaches 1 per μm to where all do, is 0.01 eV.", "Up to 14 eV, the mean ε₂, smoothed by 0.1 eV, has peaks of 0.37 at 6.9 eV, 2.5 at 8.4 eV, 2.7 at 9.2 eV and 3.9 at 11.1 eV.", "The remaining notes are on the crystal's structure and ground state.", "Another structure of this formula, one from the Materials Project in space group P2_1/c too but with its atoms arranged differently, lies 5 meV per atom below the crystal.", "The magnetic order is undecided, since the lowest states are too close to rank with confidence. The spins lie 7.3 Å or more apart and hardly couple, so they would be paramagnetic at all but the lowest temperatures.", "The gap depends on the order: in r²SCAN+rVV10 and on the same k-points, another state, with opposed spins and no net moment, has a gap that is 0.06 eV wider."]}, "run_times": {"this_property": ["HSE06 single point with band energies (20 atoms, 12 k-points, bands at 7 k-points, spin-polarised): 1.7 min on 16 vCPUs (Intel Xeon).", "r²SCAN+rVV10 single point with independent-particle optics (20 atoms, 72 k-points, 36-point k-mesh for the optics, 224 bands, k·p interpolation between the k-points, spin-polarised): 1.8 min on 16 vCPUs (Intel Xeon).", "r²SCAN+rVV10 single point with independent-particle optics (20 atoms, 72 k-points, 1 k-point for the optics, 82 empty bands, spin-polarised): 2.0 min on 16 vCPUs (Intel Xeon).", "Together these used 87 vCPU-minutes."]}}